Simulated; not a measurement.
{"title": "Later ligand exchange, on hydroxylated wurtzite ZnO(0001), with 5.6 bridging OH per nm²: first Sn(NMe₂)₄ binds at O–H and loses NMe₂ as HNMe₂; and in this step the grafted group loses NMe₂ as HNMe₂ to another O–H", "sort": "later ligand exchange", "process": "Steps of this sort occur in a precursor's half-cycle of atomic layer deposition. These molecules and this surface are one of many combinations that were calculated for comparison, and need not be a working process.", "equation": "O–H* + O–Sn(NMe₂)₃* → (O)₂Sn(NMe₂)₂* + HNMe₂", "notation": "A star marks what is bound to the surface. The atoms before a grafted atom count the surface's hydrogens that its ligands have taken, and it may be bonded to more. NMe₂ is dimethylamido.", "surface": "hydroxylated wurtzite ZnO(0001), with 5.6 bridging OH per nm², carrying the product of O–H* + Sn(NMe₂)₄ → O–Sn(NMe₂)₃* + HNMe₂. Its Sn atom is bonded to one O and one OH of the face's own", "molecules": ["Sn(NMe₂)₄, tetrakis(dimethylamido)tin (TDMASn)", "HNMe₂, dimethylamine"], "series": [{"series": "on several surfaces: first Sn(NMe₂)₄ binds at X–H and loses NMe₂ as HNMe₂; and in this step the grafted group loses NMe₂ as HNMe₂ to another X–H", "what_changes": "the surface", "here": "hydroxylated wurtzite ZnO(0001), with 5.6 bridging OH per nm²"}, {"series": "on hydroxylated wurtzite ZnO(0001), with 5.6 bridging OH per nm²: Sn(NMe₂)₄ loses one NMe₂ after another, the first as it arrives from the gas", "what_changes": "the number of ligands already lost", "here": 1}], "method": {"slab": "The slab was cut from the bulk crystal, with 4 bilayers, of which the lowest 2 are held. It has one OH for every two top Zn, at places that were sought with the learned potential PET-MAD and ranked in r²SCAN+rVV10. Its back has H on half of the O, which fills its bands. The cell has r²SCAN+rVV10's own lattice constants. The slab is undoped, so the field of the crystal's spontaneous polarisation isn't screened by carriers. For this record DFT relaxed all but the 54 held atoms of the slab's 141 (SnZn₄₈C₆H₂₉N₃O₅₄), in a periodic cell of 11.17 by 11.17 Å at 120° (1.08 nm²) that is 30 Å high.", "dft": "Plane-wave PAW DFT in our DFT code, with a cutoff of 540 eV (around which the plane waves fade out), the Γ point alone, Gaussian smearing of 0.01 eV and a dipole correction. Each gas is one molecule in a box, at the same cutoff. Structures were converged on r²SCAN+rVV10's own forces, to 0.03 eV/Å unless a doubt says otherwise, by our optimiser, in which a learned potential only chooses the next point. Each energy is then a single point with a search for lower electronic states, magnetic ones included. The values in HSE06-D3(BJ), rev-vdW-DF2 and RPBE are such single points on r²SCAN+rVV10's structures, and not those methods' own minima or saddles. RPBE has no dispersion term, so can put a state that dispersion binds, as it does a large adsorbed molecule, far too high.", "search": "Paths were searched with the potential PET-MAD (PET-MAD-S 1.6, learned from r²SCAN without spin), with D3(BJ) added. From 27 choices of reacting atoms it relaxed 198 poses with the bonds half made, tried to climb from 32 of them to saddles, and drove the bonds from 20 other starts, and found 17 paths, repeats included. The choices were of these sorts: at an OH bonded to one Sn and one Zn, with that group's own hydrogen; at an OH bonded to two Zn, with that group's own hydrogen; at an OH bonded to three Zn, with that group's own hydrogen; at an OH bonded to one Sn and one Zn, with the proton of a neighbour, an OH bonded to two Zn; at an OH bonded to three Zn, with the proton of a neighbour, an OH bonded to two Zn; at an OH bonded to two Zn, with the proton of a neighbour, an OH bonded to three Zn. A second learned potential made 173 further searches for saddles. 3 of the lowest paths were then tried in DFT. The record gives one that runs downhill from the gas if there is one, and otherwise the lowest, preferring those without side reactions. Each saddle has a negative curvature in DFT, and was followed down on both sides. A lower path, or another reaction altogether, may exist.", "zero_point_terms": "They are harmonic, from the vibrations of 16 atoms at and around the reacting bonds, with all the others held. Each is for r²SCAN+rVV10's own states, and needn't suit a method whose value is between others. None is given for a value whose free molecule isn't wholly among those atoms.", "warnings": "The optimiser's points go through the program's interface for dynamics, which can warn of a trajectory's energy whenever the search jumps to an unrelated structure. A real change of electronic state at a given structure shows against its single point, and is then listed as a doubt."}, "known_errors": ["This sort of step missed our check against measurements. Against 4 measured apparent activation energies, of silanes with silica's OH and of water with Al–CH₃, with zero-point terms added, r²SCAN+rVV10 was off by 0.27 eV on average (31% of their mean size), and too low in 2. On the same structures the error was 0.26 eV (30%) in HSE06-D3(BJ), 0.28 eV (33%) in rev-vdW-DF2, 0.48 eV (56%) in RPBE. Of 5 differences over 0.3 eV between those cases, r²SCAN+rVV10 had the right sign in 3, and was off by 0.45 eV (55%) on average. One reference was measured in supercritical CO₂, and one is our slope through two measured rates. No barrier of a metal precursor, or on a nitride, was checked. As a rough test of energies, one molecule's ligand exchanges in r²SCAN+rVV10 released this share of a whole cycle's measured heat, which includes the film's condensation: 72% for Al₂O₃.", "In 97 random steps of this kind, searched with one potential, a second search with twice the tries found a path more than 0.1 eV lower, or one with no barrier, in 16, where barriers averaged 0.9 eV. Three slower ones hadn't ended, and neither search can find a mechanism that wasn't among its routes.", "On our structures, mostly of non-metals, VASP's single points repeated 133 of r²SCAN+rVV10's barriers to 0.008 eV on average (1% of their mean size), and 159 reaction energies to 0.012 eV (1%). A finer k-mesh moved such values by under 0.01 eV on average (under 1%), and by 0.17 eV at most.", "Energies are electronic ones, extrapolated to no smearing, with no zero-point, thermal or entropy terms and no spin–orbit coupling. They hold for this slab and coverage, and the slab's size wasn't varied for this case."], "reacting_bonds": {"site_and_mechanism": "at an OH bonded to one Sn and one Zn, with that group's own hydrogen", "bonds_to_form": ["H111–N116"], "bonds_to_break": ["O106–H111"], "bonds_free_to_break_or_stay": ["Zn96–N116", "Sn114–N116"]}, "outcome": "One saddle was found on the path. The path's largest rise is from the path's end to the products apart.", "values": [{"quantity": "barrier", "definition": "The energy of the saddle less that of the surface before the step. The path itself starts 0.17 eV above the latter, and no barrier between those two was calculated.", "eV": {"r²SCAN+rVV10": 0.57, "HSE06-D3(BJ)": 0.51, "rev-vdW-DF2": 0.43, "RPBE": 0.02}, "agreement": "The slab's 3 methods with dispersion span 0.14 eV, or 25% of r²SCAN+rVV10's value.", "zero_point_term_to_add_eV": {"r²SCAN+rVV10": -0.1}}, {"quantity": "reverse barrier", "definition": "The energy of the saddle less that of the path's end.", "eV": {"r²SCAN+rVV10": 0.84, "HSE06-D3(BJ)": 0.84, "rev-vdW-DF2": 0.82, "RPBE": 0.8}, "agreement": "The slab's 3 methods with dispersion span 0.02 eV, or 2% of r²SCAN+rVV10's value.", "zero_point_term_to_add_eV": {"r²SCAN+rVV10": -0.15}}, {"quantity": "largest rise", "definition": "Each method's own largest rise from one state to a later one, between the reactants and the products, among the states that it calculated. In r²SCAN+rVV10 it's from the path's end to the products apart.", "eV": {"r²SCAN+rVV10": 0.94, "HSE06-D3(BJ)": 0.81, "rev-vdW-DF2": 0.78, "RPBE": 0.02}, "agreement": "The slab's 3 methods with dispersion span 0.16 eV, or 17% of r²SCAN+rVV10's value."}, {"quantity": "reaction energy", "definition": "The energy of the products apart less that of the surface before the step. It's negative where the step releases energy. The surface after was relaxed from this path's end, and may not be in its lowest form.", "eV": {"r²SCAN+rVV10": 0.67, "HSE06-D3(BJ)": 0.48, "rev-vdW-DF2": 0.38, "RPBE": -0.95}, "agreement": "The slab's 3 methods with dispersion agree on the sign, and span 0.29 eV, or 43% of r²SCAN+rVV10's value. RPBE, without dispersion, has the opposite sign to r²SCAN+rVV10."}, {"quantity": "reaction energy before anything leaves", "definition": "The energy of the path's end less that of the surface before the step.", "eV": {"r²SCAN+rVV10": -0.27, "HSE06-D3(BJ)": -0.32, "rev-vdW-DF2": -0.4, "RPBE": -0.78}, "agreement": "The slab's 3 methods with dispersion agree on the sign, and span 0.13 eV, or 48% of r²SCAN+rVV10's value. RPBE, without dispersion, has the same sign as r²SCAN+rVV10.", "zero_point_term_to_add_eV": {"r²SCAN+rVV10": 0.05}}, {"quantity": "desorption energy of what leaves", "definition": "The energy of the products apart less that of the path's end. It includes the surface's relaxation afterwards, and no barrier to it was searched for.", "eV": {"r²SCAN+rVV10": 0.94, "HSE06-D3(BJ)": 0.81, "rev-vdW-DF2": 0.78, "RPBE": -0.17}, "agreement": "The slab's 3 methods with dispersion agree on the sign, and span 0.16 eV, or 17% of r²SCAN+rVV10's value. RPBE, without dispersion, has the opposite sign to r²SCAN+rVV10."}], "rate_constants": {"about": "log₁₀ of rates in s⁻¹ over one saddle at one site, by harmonic transition-state theory. Each takes its method's energies, and r²SCAN+rVV10's quantum vibrations of the atoms that the zero-point terms cover, with those under 50 cm⁻¹ raised to that. The spread is that of the methods with dispersion. It isn't the whole error, since tunnelling, other paths, anharmonic motion and the other atoms' entropy are left out. None is given where a barrier is too low for the theory, or from a molecule that the method binds by under 3kT. They haven't been checked against measurements, and aren't rates of growth or etching.", "tables": [{"of": "From the surface before the step over the saddle. The products lie above this saddle, so the whole step can be far slower.", "rates": [{"celsius": 100, "log10_per_second": {"r²SCAN+rVV10": 6.5, "HSE06-D3(BJ)": 7.2, "rev-vdW-DF2": 8.4, "RPBE": null}, "spread_in_decades": 1.9}, {"celsius": 200, "log10_per_second": {"r²SCAN+rVV10": 7.9, "HSE06-D3(BJ)": 8.4, "rev-vdW-DF2": 9.4, "RPBE": null}, "spread_in_decades": 1.5}, {"celsius": 300, "log10_per_second": {"r²SCAN+rVV10": 8.8, "HSE06-D3(BJ)": 9.2, "rev-vdW-DF2": 10.0, "RPBE": null}, "spread_in_decades": 1.2}, {"celsius": 400, "log10_per_second": {"r²SCAN+rVV10": 9.4, "HSE06-D3(BJ)": 9.8, "rev-vdW-DF2": 10.5, "RPBE": null}, "spread_in_decades": 1.1}]}, {"of": "Backwards from the path's end over the saddle. The molecule can desorb instead, so this doesn't rank gases by how readily they react.", "rates": [{"celsius": 100, "log10_per_second": {"r²SCAN+rVV10": 3.5, "HSE06-D3(BJ)": 3.5, "rev-vdW-DF2": 3.7, "RPBE": null}, "spread_in_decades": 0.2}, {"celsius": 200, "log10_per_second": {"r²SCAN+rVV10": 5.5, "HSE06-D3(BJ)": 5.5, "rev-vdW-DF2": 5.7, "RPBE": null}, "spread_in_decades": 0.2}, {"celsius": 300, "log10_per_second": {"r²SCAN+rVV10": 6.9, "HSE06-D3(BJ)": 6.9, "rev-vdW-DF2": 7.0, "RPBE": null}, "spread_in_decades": 0.1}, {"celsius": 400, "log10_per_second": {"r²SCAN+rVV10": 7.8, "HSE06-D3(BJ)": 7.8, "rev-vdW-DF2": 7.9, "RPBE": null}, "spread_in_decades": 0.1}]}]}, "notes": ["A separate search over sites and conformers found no product of this equation alone that lies more than 0.05 eV below this path's."], "states": {"about": "All of these are r²SCAN+rVV10's, unless a key names another method. An atom's number is its place in the cell, and a bonded neighbour is any atom within about 1.3 times the sum of the covalent radii, which at a saddle can be a mere contact. Energies count from the surface before the step, with any arriving gas far away. An imaginary wavenumber is from DFT's curvature along a direction that the optimiser's model gave, so its size is a lower limit. Stiff vibrations are the harmonic ones above 1300 cm⁻¹, of the atoms around the reacting bonds alone. A slab's gap and edges are those of the whole thin slab at its k-points, surface states and underside included, so they aren't the material's own. Where a molecule has no bound empty level, its LUMO is a state of its box. The dipole is the whole cell's, and is positive where its positive end is on top.", "in_order": [{"state": "the surface before the step", "is": "a minimum", "energy_eV": 0.0, "lengths_Å": {"H111–N116": 3.72, "O106–H111": 0.98, "Zn96–N116": 2.28, "Sn114–N116": 2.24}, "stiff_vibrations_per_cm": [3369], "bonded_neighbours_Å": {"Zn96": "O79 2.10, O84 2.10, O89 2.22, O104 2.27, O108 2.30, N116 2.28", "O106": "H111 0.98, Zn102 2.01, Sn114 2.05", "H111": "O106 0.98", "Sn114": "O103 1.95, O106 2.05, N125 2.03, N116 2.24, N134 2.25", "N116": "C117 1.47, C115 1.47, Sn114 2.24, Zn96 2.28"}, "bader_charges_e": {"Zn96": 1.35, "O106": -1.29, "H111": 0.62, "Sn114": 2.31, "N116": -1.14}, "gap_eV": {"r²SCAN+rVV10": 0.99, "HSE06-D3(BJ)": 2.1}, "band_edges_from_the_vacuum_eV": {"r²SCAN+rVV10": {"highest_filled": -4.65, "lowest_empty": -3.66}, "HSE06-D3(BJ)": {"highest_filled": -5.32, "lowest_empty": -3.21}}, "dipole_e_Å": -0.29}, {"state": "the path's start", "is": "a minimum", "energy_eV": 0.17, "lengths_Å": {"H111–N116": 2.66, "O106–H111": 0.96, "Zn96–N116": 2.35, "Sn114–N116": 2.24}, "other_bonds_since_the_reactants": "Zn91–O105 formed"}, {"state": "the saddle", "is": "a saddle", "energy_eV": 0.57, "lengths_Å": {"H111–N116": 1.32, "O106–H111": 1.21, "Zn96–N116": 4.11, "Sn114–N116": 2.24}, "angles_deg": {"O106–H111–N116": 142, "Zn96–N116–H111": 61, "Sn114–N116–H111": 71}, "imaginary_wavenumber_per_cm": 1117, "stiff_vibrations_per_cm": [1459, 1738], "bonded_neighbours_Å": {"Zn96": "O89 2.01, O79 2.01, O84 2.04, O104 2.21, O108 2.22", "O106": "H111 1.21, Zn102 1.93, Sn114 2.07", "H111": "O106 1.21, N116 1.32, Sn114 2.19", "Sn114": "O103 1.93, O106 2.07, N125 2.07, N134 2.22, N116 2.24, H111 2.19", "N116": "H111 1.32, C115 1.45, C117 1.45, Sn114 2.24"}, "bader_charges_e": {"Zn96": 1.35, "O106": -1.27, "H111": 0.55, "Sn114": 2.28, "N116": -1.21}, "gap_eV": {"r²SCAN+rVV10": 0.91, "HSE06-D3(BJ)": 2.0}, "dipole_e_Å": -0.26, "other_bonds_since_the_reactants": "Zn91–O105 formed"}, {"state": "the path's end", "is": "a minimum", "energy_eV": -0.27, "lengths_Å": {"H111–N116": 1.02, "O106–H111": 2.99, "Zn96–N116": 3.55, "Sn114–N116": 2.4}, "stiff_vibrations_per_cm": [1419, 3438], "bonded_neighbours_Å": {"Zn96": "O89 1.98, O79 2.00, O84 2.00, O108 2.24, O104 2.29", "O106": "Zn102 1.92, Sn114 1.95", "H111": "N116 1.02", "Sn114": "O103 1.95, O106 1.95, N125 2.04, N134 2.24, N116 2.40", "N116": "H111 1.02, C115 1.46, C117 1.47, Sn114 2.40"}, "bader_charges_e": {"Zn96": 1.33, "O106": -1.27, "H111": 0.36, "Sn114": 2.31, "N116": -1.08}, "gap_eV": {"r²SCAN+rVV10": 0.99, "HSE06-D3(BJ)": 2.08}, "dipole_e_Å": -0.23}, {"state": "the surface after the step", "is": "a minimum", "bonded_neighbours_Å": {"Zn96": "O89 2.02, O79 2.02, O84 2.02, O104 2.20, O108 2.21", "O106": "Zn102 1.93, Sn114 1.93", "Sn114": "O103 1.93, O106 1.93, N125 2.01, N134 2.17"}, "bader_charges_e": {"Zn96": 1.35, "O106": -1.26, "Sn114": 2.25}, "gap_eV": {"r²SCAN+rVV10": 1.1, "HSE06-D3(BJ)": 2.2}, "band_edges_from_the_vacuum_eV": {"r²SCAN+rVV10": {"highest_filled": -4.9, "lowest_empty": -3.79}, "HSE06-D3(BJ)": {"highest_filled": -5.56, "lowest_empty": -3.36}}, "dipole_e_Å": -0.36}, {"state": "the leaving gas", "is": "a molecule of C₂H₇N", "lengths_Å": {"H111–N116": 1.01}, "stiff_vibrations_per_cm": [1477, 3516], "bonded_neighbours_Å": {"H111": "N116 1.01", "N116": "H111 1.01, C117 1.45, C115 1.45"}, "bader_charges_e": {"H111": 0.34, "N116": -1.03}, "homo_lumo_gap_eV": {"r²SCAN+rVV10": 5.15, "HSE06-D3(BJ)": 5.6}}]}, "structures": {"about": "Positions in Å of the reacting groups and the atoms that hold them, with the vacuum along +z. The slab is periodic in its plane, so two bonded atoms may be printed a cell apart. The minima and saddles are r²SCAN+rVV10's.", "the path's start": "O79 7.31 9.63 14.94; O84 7.33 6.50 14.90; O89 4.55 8.00 14.73; Zn96 6.36 8.08 15.95; Zn102 9.22 6.42 15.24; O103 9.82 9.91 17.21; O104 5.23 6.19 16.71; O106 9.55 6.23 17.27; O108 5.14 9.75 16.70; H111 8.74 5.85 17.62; Sn114 9.75 8.16 18.05; C115 7.22 9.43 18.70; N116 7.51 8.17 18.00; C117 7.02 7.11 18.89; H118 7.46 10.29 18.07; H119 7.79 9.52 19.64; H120 6.16 9.47 19.00; H121 5.94 7.24 19.07; H122 7.14 6.12 18.45; H123 7.51 7.13 19.87; N125 10.01 8.06 20.06; N134 11.90 7.85 17.54", "the saddle": "O79 7.31 9.61 14.89; O84 7.36 6.52 14.83; O89 4.42 8.01 14.64; Zn96 6.22 8.05 15.53; Zn102 9.23 6.47 15.45; O103 9.59 9.83 17.32; O104 5.35 6.35 16.65; O106 9.46 6.55 17.36; O108 5.23 9.68 16.67; H111 8.51 6.75 18.08; Sn114 10.07 8.26 18.35; C115 7.07 8.45 19.09; N116 8.13 7.47 19.12; C117 8.16 6.73 20.37; H118 7.12 9.02 18.16; H119 7.17 9.17 19.92; H120 6.08 7.98 19.17; H121 7.18 6.26 20.57; H122 8.91 5.94 20.32; H123 8.40 7.38 21.22; N125 10.65 8.90 20.22; N134 12.11 7.86 17.57", "the path's end": "O79 7.36 9.56 14.81; O84 7.36 6.51 14.83; O89 4.42 8.02 14.66; Zn96 6.23 8.04 15.44; Zn102 9.24 6.44 15.44; O103 9.56 9.74 17.33; O104 5.34 6.32 16.67; O106 9.60 6.31 17.33; O108 5.35 9.71 16.64; H111 7.14 7.93 17.81; Sn114 9.94 8.03 18.17; C115 7.18 9.18 19.41; N116 7.60 7.97 18.71; C117 7.26 6.75 19.45; H118 7.44 10.05 18.80; H119 7.71 9.24 20.35; H120 6.10 9.17 19.62; H121 6.19 6.70 19.68; H122 7.57 5.89 18.87; H123 7.81 6.76 20.40; N125 10.23 8.08 20.20; N134 12.10 8.03 17.57"}, "run_times": ["search for the lowest product with the learned potential PET-MAD and D3(BJ), 2 runs (141 to 151 atoms): 557 to 943 s each on 16 vCPUs (AMD EPYC).", "first guesses at the step's saddles with the learned potential PET-MAD and D3(BJ), 2 runs (141 to 151 atoms): 567 to 771 s each on 16 vCPUs (AMD EPYC, Intel Xeon).", "relaxations with a learned potential, and not DFT, 2 runs (131 to 141 atoms): 14 to 61 s each on one shared H100.", "checks of the proposed structures with the learned potential PET-MAD and D3(BJ), 3 runs (141 to 151 atoms): 70 to 162 s each on 8 vCPUs (AMD EPYC).", "r²SCAN+rVV10 relaxation in our DFT code, with the learned potential PET-MAD choosing the steps, 11 runs (114 to 141 atoms): 46 to 571 s each on 16 vCPUs (AMD EPYC, Intel Xeon).", "r²SCAN+rVV10 single point in our DFT code, with a search for lower electronic states, 15 runs (114 to 141 atoms): 61 to 186 s each on 16 vCPUs (AMD EPYC, AMD EPYC 9R45, Intel Xeon).", "r²SCAN+rVV10 relaxation of a molecule in our DFT code, with the learned potential PET-MAD choosing the steps (37 atoms): 37 s on 16 vCPUs (AMD EPYC).", "r²SCAN+rVV10 single point of a molecule in our DFT code, with a search for lower electronic states (37 atoms): 30 s on 16 vCPUs (AMD EPYC).", "search for the step's paths with the learned potential PET-MAD and D3(BJ) (141 atoms): 8,017 s on 16 vCPUs (AMD EPYC).", "searches for saddles and their ends with a learned potential, and not DFT, 3 runs (141 atoms): 31 to 566 s each on one shared H100.", "turning groups about their bonds, with no energies: 3 s on 4 vCPUs (Intel Xeon).", "r²SCAN+rVV10 search for saddles and their ends in our DFT code, with the learned potential PET-MAD choosing the steps (141 atoms): 889 s on 16 vCPUs (Intel Xeon).", "r²SCAN+rVV10 relaxation of a molecule in our DFT code, with the learned potential PET-MAD choosing the steps, 2 runs (10 atoms): 21 to 76 s each on 8 vCPUs (AMD EPYC, Intel Xeon).", "r²SCAN+rVV10 single point of a molecule in our DFT code, with a search for lower electronic states, 2 runs (10 atoms): 19 to 68 s each on 8 vCPUs (AMD EPYC, Intel Xeon).", "rev-vdW-DF2 single point of a molecule in our DFT code, with a search for lower electronic states (10 atoms): 67 s on 8 vCPUs (Intel Xeon).", "RPBE single point of a molecule in our DFT code, with a search for lower electronic states (10 atoms): 33 s on 8 vCPUs (Intel Xeon).", "HSE06-D3(BJ) single point of a molecule in our DFT code, with a search for lower electronic states (10 atoms): 77 s on 8 vCPUs (Intel Xeon).", "rev-vdW-DF2 single point in our DFT code, with a search for lower electronic states (141 atoms): 60 s on 16 vCPUs (Intel Xeon 6975P-C).", "RPBE single point in our DFT code, with a search for lower electronic states (141 atoms): 61 s on 16 vCPUs (AMD EPYC).", "HSE06-D3(BJ) single point in our DFT code, with a search for lower electronic states (141 atoms): 30 s on one H100.", "rev-vdW-DF2 single points on 3 structures in our DFT code, with a search for lower electronic states (141 atoms): 174 s on 16 vCPUs (AMD EPYC).", "RPBE single points on 3 structures in our DFT code, with a search for lower electronic states (141 atoms): 142 s on 16 vCPUs (AMD EPYC).", "HSE06-D3(BJ) single points on 3 structures in our DFT code, with a search for lower electronic states (141 atoms): 46 s on one H100.", "r²SCAN+rVV10 force constants by finite differences in our DFT code, 4 runs (131 to 141 atoms): 716 to 1,122 s each on 16 vCPUs (AMD EPYC, Intel Xeon).", "r²SCAN+rVV10 force constants by finite differences in our DFT code (10 atoms): 315 s on 8 vCPUs (Intel Xeon)."]}